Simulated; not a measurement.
{"formula": "Cs2NaScF6", "space_group": "Fm-3m", "property": "point defect", "of": {"defect": "Na vacancy"}, "method": {"name": "r²SCAN supercell at one k-point, searched from several starting structures in PBEsol, corrected for its size, and set against HSE06's band edges", "program": "VASP 6.6.1, with our DFT code for the band edges and the permittivity, and pydefect 0.10.1 for the correction", "known_error": "This sort of defect wasn't checked systematically, but donors' levels deeper than 0.1 eV were 0.4 eV from measured ones on average, and anion vacancies' 0.6 eV, and localised holes were up to 0.8 eV too deep; formation energies were 0.5 eV off for Schottky and Frenkel pairs, nearly all in halides, and a like calculation of neutral oxygen vacancies was 0.8 eV off."}, "notes": ["Charges from +1 to −1 were calculated, in a supercell of 60 atoms whose images lie 10.8 Å apart. There, at one mean-value k-point, away from Γ, VASP relaxed ten defect structures with PBEsol, and then, with r²SCAN, the best at each charge that the defect held. A relaxation stops, often at its first step in the second functional, once it is predicted to gain under 4 meV more in the first or 8 meV in the second, and that gain is counted. One that runs out of steps may have up to 50 meV left. The size correction (after Kumagai and Oba) uses a static permittivity of 7.0.", "The remaining notes are on the crystal's structure and ground state.", "The gap of a halide in r²SCAN is typically 25 to 35% too narrow, by our tests."], "caution": "Some of these results are doubtful; see the notes after them.", "values": {"host_band_gap_eV": 9.44, "stable_charges": [0, -1], "further_charges_may_be_stable": true, "transition_levels": [{"charges": "0/-1", "above_valence_band_eV": 2.16, "below_conduction_band_eV": 7.28, "kind": "hole localised at the defect"}], "formation_energy_with_fermi_level_at_valence_band_top_eV": {"+1": 1.94, "0": 1.23, "-1": 3.39}, "formation_energy_with_fermi_level_in_mid_gap_eV": -1.33, "growth_for_these_energies": {"favours_the_defect": "most", "chemical_potentials_from_elements_at_0_K_eV": {"Na": -5.16}, "in_equilibrium_with": ["F₂ gas at 1000 K and 1 bar", "solid Cs₂ScF₅ (structure by analogy)"]}, "opposite_growth": {"chemical_potentials_from_elements_at_0_K_eV": {"Na": 0.0}, "in_equilibrium_with": ["elemental Na"], "adds_to_formation_energy_eV": 5.16}, "unpaired_electrons": {"0": 1, "-1": 0}, "capture_of_a_carrier": {"charge_before": 0, "captures": "electron", "zero_phonon_line_eV": 7.28, "relaxation_energy_eV": 1.98, "mean_phonon_energy_meV": 33, "huang_rhys_factor": 60.1, "classical_barrier_to_nonradiative_capture_eV": 3.54, "emission_peak_if_radiative_eV": 5.3, "emission_width_at_300_K_eV": 0.8}}, "structure": {"cell": {"a": 8.823}, "sites": [["Cs", "8c", 0.25, 0.25, 0.25], ["Na", "4a", 0, 0, 0], ["Sc", "4b", 0.5, 0.5, 0.5], ["F", "24e", 0.2697, 0, 0]], "relaxed_in": "r²SCAN", "starting_structure": "a calculated one from the Materials Project"}, "ground_state": {"method": "r²SCAN", "program": "our DFT code", "energy_above_hull_meV_per_atom": 0, "magnetic_order": "none"}, "notes_on_the_results": {"notes": ["Aligned by the mean electrostatic potential, HSE06's valence-band top lies 1.02 eV below r²SCAN's, and its conduction-band bottom 0.71 eV above r²SCAN's, whose gap is 7.72 eV with the supercell's settings. Unless it is said below, a deep level stays put while those edges move, so its depth changes by that edge's shift.", "At the level (0/−1) the hole is localised on a single F (one with 4 Cs and 1 Sc neighbours). Its energy is taken from the orbital that it empties, in the distorted cell with that orbital filled, since r²SCAN would spread it out, and moves with the valence-band top from r²SCAN to HSE06. It isn't known whether the defect can turn positive, since no starting structure put a second hole into the first one's distortion.", "At a charge of −1, its 6 nearest F (at first 2.38 Å away) move about 0.15 Å outwards. At a charge of 0 the defect has the localised hole. 94% of its orbital is on one F. The F's bond to Sc, of 1.98 Å, lengthens by 0.45 Å, and its 4 bonds to Cs, of 3.03 Å, lengthen by between 0.14 and 0.20 Å. The F moves 0.36 Å relative to those neighbours.", "At a charge of +1 it or the atoms near it can rearrange, but the best such structure that was found misses being stable by 0.72 eV where it comes nearest: one F atom nearby moves 1.2 Å towards the site, and then has 1 F at 1.41 Å, while one other F atom moves 1.2 Å towards the site.", "At a charge of 0 the defect can capture an electron from the conduction-band bottom, which frees 7.28 eV. The atoms then move, by 5.6 amu^½ Å in mass-weighted distance, and give 1.98 eV to phonons, so the emission peaks at 5.30 eV. Of that relaxation, 0.60 eV is the correction for the cell's size, mostly for the ions' polarisation beyond it. The motion and its forces are only those within the cell. By the forces that set off that motion, the phonons' mean energy is 33 meV, and so the Huang–Rhys factor is 60. That makes the band 0.60 eV wide at half its height in the cold, and 0.80 eV at 300 K. The two states' parabolas cross 3.5 eV up, which is the classical barrier to capture without light. Any error in HSE06's gap passes into these energies. Stiff modes rule the phonons' mean energy, so the Huang–Rhys factor is a lower bound. The electron is taken from its band's edge, though by this method it first traps itself in this crystal, by 1.62 eV, which would lower the zero-phonon line by as much. In our tests in GaN, this method's emission peaks were 0.15 to 0.9 eV too low.", "By this method a hole also traps itself in the perfect crystal, by 1.57 eV, so no more than the rest of its depth binds it to the defect.", "F₂ is taken as no richer than at 1000 K and 1 bar, and all else is at 0 K. With the Fermi level less than 6.05 eV below the conduction-band bottom its energy is below zero, so it would form until it had pushed the Fermi level back.", "Only the nearest neighbours are listed, so longer bonds may be left out. HSE06 often makes so wide a gap too narrow, by a few tenths of an eV or, in the widest, by over 2 eV, so levels may lie further from one edge or both than is given, and one just inside the true gap may be missed. The edges' error also passes into the formation energies of charged states, and of those with a shallow or localised carrier."]}, "run_times": {"this_property": ["Our DFT code, r²SCAN single point (10 atoms, 4×4×4 k-mesh): 4 s on 4 vCPUs (AMD EPYC).", "Our DFT code, HSE06 single point with band energies (10 atoms, 3×3×3 k-mesh, bands at 3 k-points): 15 s on 16 vCPUs (AMD EPYC).", "Our DFT code, r²SCAN single point with band energies (10 atoms, 5×5×5 k-mesh, bands at 4 k-points): 4 s on 4 vCPUs (AMD EPYC).", "Our DFT code, r²SCAN DFPT Γ-point phonons, permittivity and Born charges with their ground state (10 atoms, 4×4×4 k-mesh, further k-points of its own for the field's response): 33 s on 4 vCPUs (AMD EPYC).", "pydefect, finite-size charge corrections, 15 runs: 2 to 4 s each on 4 vCPUs (Intel Xeon), summing to 32 s.", "Its runs, timed or not, include those on the perfect crystal, and any on an element, but not those behind its hull of competing phases."]}}